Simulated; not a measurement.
{"formula": "Bi3TiO7", "space_group": "C222_1", "property": "band gap", "method": {"name": "HSE06, without phonons or spin–orbit coupling", "program": "dft", "known_error": "We have no test on such magnets, and in our tests on 44 magnetic insulators of 3d metals HSE06 missed the measured gap by 0.7 eV on average."}, "notes": ["The least direct gap is taken within one spin.", "Spin–orbit coupling, which is left out, may narrow or close this gap.", "In our tests on 266 insulators with bismuth, it took 0.45 eV off the gap in the median, and up to 1.7.", "HSE06 with spin–orbit coupling isn't set up here for magnets.", "Coordinates of k are in the reciprocal axes of the conventional cell.", "The remaining notes are on the crystal's structure and ground state.", "Without a U, r²SCAN can turn an insulating oxide or halide with moments into a metal.", "r²SCAN can give a metal moments that are too large, or that the real one lacks, and can choose the wrong order."], "caution": "Some of these results are doubtful; see the notes after them.", "structure": {"cell": {"a": 7.759, "b": 10.573, "c": 7.514}, "sites": [["Bi", "4a", 0.0512, 0, 0], ["Bi", "8c", 0.2344, 0.2649, 0.7602], ["Ti", "4a", 0.5126, 0, 0], ["O", "4b", 0, 0.1411, 0.25], ["O", "4b", 0, 0.5575, 0.25], ["O", "4b", 0, 0.8559, 0.25], ["O", "8c", 0.17, 0.3685, 0.0464], ["O", "8c", 0.2055, 0.3813, 0.4634]], "relaxed_in": "r²SCAN", "starting_structure": "a calculated one from the Alexandria database"}, "values": {"band_gap_eV": 0.08, "gap_type": "indirect", "valence_top_at": "Γ", "conduction_bottom_at": "zone-boundary point k = (0.5, 0.5, 0)", "least_direct_gap_eV": 0.22, "least_direct_gap_at": "zone-boundary point k = (0.5, 0.5, 0)", "band_gap_with_spin_orbit_eV": null, "sizes_of_the_largest_moments_within_atomic_spheres_μB": {"O": 0.25}}, "ground_state": {"method": "r²SCAN", "program": "dft", "energy_above_hull_meV_per_atom": 68, "band_gap_eV": 0.0, "band_gap_with_spin_orbit_eV": 0.0, "magnetic_order": "ferromagnetic", "kind_of_order_is_decided_in_this_method": false}, "notes_on_the_results": {"notes": ["Both edges belong to the minority spin.", "HSE06's run for the gap ends with other moments than the ground state's: the net moment per formula unit goes from 0.37 to 1.00 μB.", "The remaining notes are on the crystal's structure and ground state.", "The magnetic order is undecided, since the lowest states are too close to rank with confidence.", "The ground state's Fermi level lies about 0.4 eV below a gap of about 2.1 eV, with 2 holes between them for every 22 atoms."]}, "run_times": {"this_property": ["HSE06 single point with band energies, 2 runs (22 atoms, 48 k-points, spin-polarised): 11 min (bands at 8 k-points) and 11 min (bands at 5 k-points) on 16 vCPUs (AMD EPYC).", "PBEsol+U single point (22 atoms, 8 k-points, spin-polarised): 17 s on 4 vCPUs (Intel Xeon 6975P-C).", "HSE06 single point (22 atoms, 48 k-points, spin-polarised): 8.7 min on 16 vCPUs (AMD EPYC).", "Together these used 8.2 vCPU-hours."]}}